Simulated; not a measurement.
{"formula": "PbZnF6", "space_group": "R-3", "property": "relaxed structure and formation energy", "method": {"name": "r²SCAN", "program": "dft", "known_error": "On oxides and halides in our tests, it missed measured formation enthalpies by 0.07 eV per atom and volumes by 1% on average. Its competing phases and elements may have used any of our builds. Put on one zero, their energies agreed within 0.13 meV per atom in nine of ten, but about one magnetic run in fifty ended in another state."}, "notes": ["A learned potential took the relaxation's first steps, and DFT finished it. No distortion of lower symmetry was looked for, except any that an order of spins or orbitals brings, so the crystal may be unstable against one.", "The values with spin–orbit coupling rest on a further run, with no atom moved. All the others leave it out. In our tests on four compounds of Pb, formation energies lay 0.12 eV per atom below measured enthalpies on average without the coupling, and 0.03 below with it.", "The hull is built from a list of measured and predicted phases of these elements, in the same method. Most of those were relaxed by a learned potential and then loosely by DFT, which in a few left the potential's cell as it was.", "Without spin–orbit coupling, which lowers free atoms of Tl, Pb, Bi and Po, the cohesive energy is too high.", "The formation energy is relative to fcc Pb, hcp Zn and F₂ molecules.", "Our list of phases has no other structure of this formula, so none was compared.", "The gap of a halide in r²SCAN is typically 25 to 35% too narrow, by our tests."], "values": {"formation_energy_eV_per_atom": -2.29, "energy_above_hull_meV_per_atom": 0, "cohesive_energy_eV_per_atom": 3.49, "band_gap_eV": 2.55, "gap_is_direct": true, "least_direct_gap_eV": 2.55, "density_g_per_cm3": 5.8, "volume_Å3_per_atom": 13.83, "magnetic_order": "none", "formation_energy_with_spin_orbit_eV_per_atom": -2.252, "band_gap_with_spin_orbit_eV": 2.56, "least_direct_gap_with_spin_orbit_eV": 2.56, "dimensions_of_bonding": 3, "is_polar": false, "nearest_neighbours_Å": {"Zn–F": 2.01, "Pb–F": 2.08}, "neighbours": {"Pb": "6 F at 2.08 Å [PbF₆ octahedron]", "Zn": "6 F at 2.01 Å [ZnF₆ octahedron]", "F": "1 Zn at 2.01 Å and 1 Pb at 2.08 Å (Zn–F–Pb 138°)"}, "shortest_distances_of_other_pairs_Å": {"Pb–Zn": 3.82}, "lowest_mixture_of_other_formulas": [{"formula": "PbF4", "space_group": "I4_1/amd", "share_of_atoms": 0.625, "formation_energy_eV_per_atom": -2.059, "structure_is_from": "OQMD"}, {"formula": "ZnF2", "space_group": "P4_2/mnm", "share_of_atoms": 0.375, "formation_energy_eV_per_atom": -2.591, "structure_is_from": "the Materials Project"}], "energy_above_that_mixture_meV_per_atom": -32}, "measured": ["Measured at an unlisted temperature: a = 5.210 Å and c = 14.150 Å (Homann and Hoppe, Zeitschrift für anorganische und allgemeine Chemie 368, 271, 1969; COD 1527519). The relaxed volume is 0.2% smaller. In the measured cell, the relaxed fractional coordinates put every atom within 0.05 Å of its measured place.", "Measured: volume 13.86 Å³/atom (diffraction)."], "structure": {"cell": {"a": 5.173, "c": 14.321}, "sites": [["Pb", "3a", 0, 0, 0], ["Zn", "3b", 0, 0, 0.5], ["F", "18f", 0.0073, 0.3621, 0.2488]], "relaxed_in": "r²SCAN", "before_relaxation": {"source": "a measured one from the Crystallography Open Database", "space_group": "R-3", "cell": {"a": 5.21, "c": 14.15}, "sites": [["Pb", "3a", 0, 0, 0], ["Zn", "3b", 0, 0, 0.5], ["F", "18f", 0.0143, 0.3657, 0.2467]]}}, "notes_on_the_results": {"notes": ["Through its 6 F, Pb shares corners with 6 Zn. Through its 6 F, Zn shares corners with 6 Pb.", "The PbF₄ in the mixture lies 20 meV per atom below a measured form, which is in space group I4/mmm (COD 1528583).", "The relaxed crystal is itself among the listed phases, one from the Materials Project, and the Materials Project or the COD lists a sample in its space group.", "No moments survive from a start with parallel spins.", "The band gap is direct, at Γ."]}, "run_times": {"relaxation_and_ground_state": ["r²SCAN single point, 3 runs (8 atoms): from 5 s (4×4×4 k-mesh) to 7 s (7×7×7 k-mesh) on 4 vCPUs, summing to 19 s.", "r²SCAN relaxation (8 atoms, 98 k-points, 6 steps): 8 s on 4 vCPUs (AMD EPYC).", "r²SCAN single point with band energies, 2 runs (8 atoms, 98 k-points): 6 s (bands at 11 k-points) and 8 s (bands at 90 k-points) on 4 vCPUs (Intel Xeon).", "r²SCAN+SOC single point with band energies (8 atoms, 4×4×4 k-mesh, bands at 9 k-points): 9 s on 4 vCPUs (Intel Xeon).", "Together these used 3.3 vCPU-minutes."]}}